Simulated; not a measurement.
{"formula": "CrCuAl2", "space_group": "P4/mmm", "property": "Bader charges", "method": {"name": "r²SCAN, with Bader's analysis of the density", "program": "our DFT code", "known_error": "In our tests on over 100 crystals, our DFT code's and VASP's mean charges of an element differed by 0.01 e in the median, and by about 0.3 e at most, in perchlorates, where our DFT code's match a calculation with all the electrons."}, "notes": ["A Bader charge is not an oxidation state: in a salt it's usually smaller, and in an alloy it also counts how the atoms share the space.", "Our own script averages the atoms' charges, and gives any maximum of the density on a bond between two like atoms of a non-metal or metalloid to those atoms.", "Electrons between the atoms, as in an electride, count as an atom's unless the density has a maximum there.", "The remaining notes are on the crystal's structure and ground state.", "r²SCAN puts the magnetic metals Cr, Fe and Co too low in energy beside many of their compounds, so one that has been made can seem unstable, most of all where that element is among its competing phases.", "r²SCAN can give a metal moments that are too large, or that the real one lacks, and can choose the wrong order."], "values": {"mean_charges_e": {"Cr": -0.24, "Cu": -1.44, "Al": 0.84}, "mean_basin_volumes_Å3": {"Cr": 15.2, "Cu": 18.0, "Al": 10.8}}, "structure": {"cell": {"a": 2.891, "c": 6.547}, "sites": [["Cr", "1a", 0, 0, 0], ["Cu", "1b", 0, 0, 0.5], ["Al", "2h", 0.5, 0.5, 0.2622]], "relaxed_in": "r²SCAN", "starting_structure": "a calculated one from the Alexandria database"}, "ground_state": {"method": "r²SCAN", "program": "our DFT code", "energy_above_hull_meV_per_atom": 47, "magnetic_order": "antiferromagnetic"}, "run_times": {"this_property": ["Our DFT code, r²SCAN single point with Bader charges (8 atoms, 810 k-points, spin-polarised): 52 s on 4 vCPUs (Intel Xeon)."]}}